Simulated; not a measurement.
{"material": "amorphous SiO₂/largely crystalline HfO₂ with an oxide layer of 75% Pa and 25% Eu", "family": "dipole layers between amorphous silica and largely crystalline hafnia", "design": {"dopant": "Pa", "codopant": "Eu", "share": 25}, "added_cations_1e14_per_cm2": {"Eu": 1.81, "Pa": 5.44}, "method": "Learned potentials made this structure. NEP89 quenched the two films, and PET-MAD relaxed them, and then, with every mass set to 25 u, melted the middle of the stack at 5000 K, held it at 3200 K for 4.5 ps, cooled it to 1400 K in 9 ps and then to 100 K, and relaxed it. r²SCAN in VASP at 420 eV (PAW, Γ point, dipole correction) then relaxed it for up to 12 steps, towards 0.12 eV/Å. Atoms tagged 0 stayed where the potentials put them, and those tagged 2 moved as one body. A threshold shift is the vacuum step of a blank, which is the same stack with a layer of HfO₂, less this stack's. The learned potential is poor for open 4f shells, so it melted Y in place of Eu, and only the DFT relaxation tells the two apart. There Eu is trivalent, with its 4f electrons held in the core, so their levels are left out of the gap. Our DFT code has no PAW file of Eu, Gd or Yb with 4f in the core, so VASP calculated these cells. The undoped ones are our DFT code's.", "check_against_measurements": "This method missed its check: for six elements, differences between mean shifts were 0.32 V off, where 0.25 was allowed and predicting no change gives 0.44. That supports a large change's direction, and not its size. The other quantities are unchecked. No measured shift was compared for Eu. No measured shift was compared for Pa.", "limits": "There is no silicon channel, gate metal or fixed charge, and the layer was put at the interface by hand. The potentials have no explicit long-range electrostatics. PET-MAD's energies favour large dipoles more than r²SCAN's do, so it probably exaggerates differences between layers. The slab's free faces can set its gap. The melt's height is fixed by an assumed volume for each oxide, which the added thickness mostly repeats.", "note": "This is one small glass. Its step scatters from glass to glass by 0.6 to 1.2 V, depending on the layer, so only the mean of many is a prediction. A state's shares are of its weight inside VASP's PAW spheres, and another division would give other shares.", "zero_of_the_shifts": "The blank only adds HfO₂ to HfO₂, which should shift nothing, yet its vacuum step lies 0.26 ± 0.05 V from that of the stack with no layer, for an unknown cause. So the zero of these shifts is unsure by about that much, and those from the blank were mostly more negative than the measured ones.", "threshold_shift_of_all_cells_V": {"mean": -0.34, "standard_error": 0.055, "cells": 128, "mean_from_the_stack_with_no_layer": -0.075}, "r2SCAN": {"vacuum_step_hafnia_less_silica_eV": -1.475, "slab_gap_eV": 2.969, "highest_filled_state_shares": {"O": 0.91, "Si": 0.0, "Hf": 0.08, "Eu": 0.0, "Pa": 0.01}, "lowest_empty_state_shares": {"O": 0.02, "Si": 0.0, "Hf": 0.0, "Eu": 0.01, "Pa": 0.97}, "threshold_shift_V": 0.525, "largest_force_left_eV_per_angstrom": 0.382, "dopants": {"Eu": {"effective_coordination_number": 4.72, "oxygen_bond_angstrom": 2.334, "share_of_its_oxygens_on_Si": 0.5, "share_of_its_oxygens_on_Hf": 0.4}, "Pa": {"effective_coordination_number": 6.02, "oxygen_bond_angstrom": 2.208, "share_of_its_oxygens_on_Si": 0.31, "share_of_its_oxygens_on_Hf": 0.42}}, "Si_O_Si_bridges": 43, "oxygens_on_one_Si": 10, "O_O_bonds": 0}, "structure_from_the_learned_potentials": {"cell_angstrom": [10.5, 10.5, 30.0], "elements": "O O O O Si O O Si O O O Si O O Si O O Si O O O O O O O O O O Si O Si O Si O O Si O Si O O O O Si O Si O O Si O O Si Si Si O O Si O O O O O Si Si O Si Si O Si Si Si O O O O O O O O O O Hf Hf Hf Hf Hf O Hf O O Hf Hf O O O O O O O O Hf O O O Hf Hf O Hf O O Hf Hf O Hf O O Hf O O O O O O Hf O O Hf Hf Hf O O Hf Hf Hf O Hf O O O O O O O O O O O Eu Pa O O O O Pa O O O Pa O Eu O Pa O O O Pa O O O O Pa", "tags": "01000010101100001000110010110110011101110110101010101000111111100011011021212121222121112212122222112212122111122221211112211211211122221111122111111111111111111111111111", "positions_angstrom": [[1.927, 1.31, 7.845], [7.22, 9.433, 12.526], [3.949, 4.829, 6.074], [0.362, 1.265, 5.724], [1.901, 1.433, 6.212], [4.692, 8.739, 5.589], [5.935, 7.232, 12.109], [2.369, 4.428, 6.203], [1.26, 4.023, 11.891], [0.579, 6.617, 7.647], [1.044, 6.549, 11.85], [6.156, 6.887, 10.537], [9.398, 4.539, 7.424], [5.057, 4.369, 8.274], [8.849, 8.543, 6.269], [2.846, 0.21, 5.697], [1.54, 1.452, 12.449], [0.757, 1.27, 8.961], [10.086, 7.746, 5.548], [2.122, 8.178, 6.068], [9.538, 10.302, 11.857], [6.963, 7.913, 14.536], [7.41, 8.107, 5.636], [7.438, 3.297, 8.65], [6.104, 5.265, 10.355], [5.612, 6.641, 6.883], [5.086, 7.893, 9.745], [9.585, 2.529, 12.07], [5.364, 5.053, 6.843], [9.402, 5.061, 12.292], [1.33, 7.609, 13.021], [6.166, 9.104, 7.708], [8.04, 3.655, 7.173], [9.425, 3.313, 14.529], [0.051, 5.179, 9.778], [8.642, 8.305, 9.422], [9.86, 1.13, 8.156], [0.664, 2.529, 11.656], [4.522, 3.079, 18.693], [0.738, 2.447, 10.022], [2.357, 2.89, 5.65], [7.967, 9.706, 9.886], [6.16, 8.414, 13.22], [6.804, 4.389, 6.362], [8.905, 3.673, 13.058], [1.598, 4.3, 7.659], [5.368, 2.734, 10.254], [5.981, 8.136, 6.4], [7.039, 1.127, 11.266], [1.528, 5.65, 5.449], [6.117, 3.378, 14.221], [9.491, 1.085, 6.569], [6.08, 3.913, 9.43], [8.904, 10.156, 6.118], [3.611, 9.394, 7.895], [0.962, 7.053, 6.13], [9.617, 0.598, 16.518], [1.292, 9.03, 12.16], [10.052, 8.263, 10.235], [0.946, 10.43, 9.888], [7.657, 7.162, 9.971], [7.946, 10.307, 11.393], [5.515, 1.186, 10.673], [8.875, 8.168, 7.843], [4.966, 9.235, 8.786], [0.256, 5.11, 8.162], [1.934, 7.094, 16.384], [0.266, 5.23, 11.408], [3.306, 9.262, 6.296], [0.254, 9.513, 11.01], [5.293, 0.153, 9.457], [8.444, 2.309, 6.349], [2.55, 6.649, 24.489], [9.416, 8.184, 20.858], [2.546, 1.4, 24.492], [6.707, 2.952, 15.658], [6.048, 9.089, 24.548], [4.452, 0.576, 18.769], [4.295, 1.439, 22.538], [2.418, 7.71, 20.597], [9.548, 5.278, 23.018], [4.298, 2.692, 24.122], [0.799, 7.941, 24.12], [9.617, 4.524, 19.092], [7.797, 7.942, 24.119], [1.119, 5.156, 14.823], [0.439, 7.056, 20.338], [6.063, 0.35, 20.827], [7.797, 1.442, 22.537], [0.798, 2.691, 24.12], [0.838, 1.52, 20.44], [2.548, 9.09, 24.551], [5.049, 4.621, 14.381], [0.799, 4.163, 22.732], [0.794, 1.441, 22.536], [2.548, 3.841, 24.549], [9.546, 6.646, 24.49], [7.795, 6.692, 22.535], [6.194, 5.629, 20.885], [2.339, 9.361, 19.2], [6.046, 6.648, 24.49], [9.548, 3.837, 24.543], [7.817, 0.593, 18.754], [2.55, 0.028, 23.023], [9.498, 9.79, 18.118], [6.048, 1.399, 24.492], [6.048, 5.278, 23.019], [6.53, 6.158, 18.329], [9.807, 2.813, 20.199], [7.9, 7.094, 20.282], [4.418, 1.752, 20.418], [7.797, 9.415, 22.732], [6.048, 0.028, 23.022], [9.548, 9.086, 24.543], [6.048, 3.84, 24.546], [7.949, 1.739, 20.392], [4.296, 6.689, 22.533], [2.734, 7.262, 13.761], [6.188, 8.214, 20.561], [2.578, 0.196, 20.817], [5.815, 9.059, 17.016], [4.298, 4.163, 22.732], [4.297, 7.94, 24.12], [4.237, 8.525, 19.033], [1.894, 2.323, 18.105], [7.798, 2.692, 24.12], [6.066, 9.653, 19.067], [5.969, 4.411, 19.266], [4.298, 9.413, 22.733], [3.115, 4.449, 16.918], [2.635, 4.138, 18.863], [4.44, 7.14, 20.472], [9.549, 0.028, 23.02], [0.802, 9.414, 22.733], [2.548, 5.278, 23.019], [7.797, 4.164, 22.731], [2.582, 2.843, 20.536], [0.154, 7.767, 14.145], [6.134, 2.875, 20.666], [7.797, 3.56, 18.741], [4.019, 5.445, 19.552], [9.548, 1.396, 24.492], [0.797, 6.689, 22.535], [9.388, 5.531, 20.943], [2.755, 2.413, 15.029], [9.515, 0.479, 20.974], [10.339, 9.851, 14.801], [3.147, 5.283, 15.011], [0.642, 0.219, 18.966], [7.817, 8.575, 18.626], [4.78, 9.113, 13.73], [9.508, 8.512, 16.458], [3.578, 8.714, 15.635], [4.326, 0.693, 11.641], [4.448, 0.481, 15.616], [8.425, 5.947, 15.904], [6.953, 7.356, 16.575], [2.036, 10.016, 14.668], [8.711, 2.722, 16.405], [10.202, 4.277, 17.219], [3.44, 1.044, 13.504], [4.633, 6.899, 15.89], [5.174, 2.217, 13.572], [1.099, 5.224, 19.509], [3.415, 1.605, 16.94], [7.278, 3.712, 13.108], [9.27, 6.462, 18.71], [0.665, 8.297, 18.727], [2.64, 9.88, 17.248], [10.459, 6.375, 16.202]]}, "structure_after_r2SCAN": {"cell_angstrom": [10.5, 10.5, 30.0], "elements": "O O O O Si O O Si O O O Si O O Si O O Si O O O O O O O O O O Si O Si O Si O O Si O Si O O O O Si O Si O O Si O O Si Si Si O O Si O O O O O Si Si O Si Si O Si Si Si O O O O O O O O O O Hf Hf Hf Hf Hf O Hf O O Hf Hf O O O O O O O O Hf O O O Hf Hf O Hf O O Hf Hf O Hf O O Hf O O O O O O Hf O O Hf Hf Hf O O Hf Hf Hf O Hf O O O O O O O O O O O Eu Pa O O O O Pa O O O Pa O Eu O Pa O O O Pa O O O O Pa", "tags": "01000010101100001000110010110110011101110110101010101000111111100011011021212121222121112212122222112212122111122221211112211211211122221111122111111111111111111111111111", "positions_angstrom": [[1.927, 1.31, 7.845], [7.167, 9.465, 12.195], [3.949, 4.829, 6.074], [0.362, 1.265, 5.724], [1.901, 1.433, 6.212], [4.692, 8.739, 5.589], [5.889, 7.265, 12.13], [2.369, 4.428, 6.203], [1.261, 4.031, 11.908], [0.579, 6.617, 7.647], [1.141, 6.604, 11.82], [6.125, 6.927, 10.553], [9.398, 4.539, 7.424], [5.057, 4.369, 8.274], [8.849, 8.543, 6.269], [2.846, 0.21, 5.697], [1.344, 1.46, 12.683], [0.757, 1.27, 8.961], [10.086, 7.746, 5.548], [2.122, 8.178, 6.068], [9.579, 10.358, 11.811], [7.212, 8.139, 14.336], [7.41, 8.107, 5.636], [7.438, 3.297, 8.65], [6.128, 5.308, 10.337], [5.612, 6.641, 6.883], [5.041, 7.903, 9.75], [9.52, 2.63, 12.027], [5.364, 5.053, 6.843], [9.449, 5.206, 12.209], [1.536, 7.72, 12.908], [6.166, 9.104, 7.708], [8.04, 3.655, 7.173], [9.506, 3.545, 14.445], [0.111, 5.178, 9.773], [8.645, 8.355, 9.405], [9.86, 1.13, 8.156], [0.62, 2.544, 11.721], [4.82, 3.704, 18.558], [0.788, 2.372, 10.103], [2.357, 2.89, 5.65], [8.129, 9.86, 9.733], [6.228, 8.531, 13.111], [6.804, 4.389, 6.362], [8.94, 3.848, 12.987], [1.598, 4.3, 7.659], [5.343, 2.774, 10.219], [5.981, 8.136, 6.4], [7.092, 1.242, 11.179], [1.528, 5.65, 5.449], [6.19, 3.576, 14.132], [9.491, 1.085, 6.569], [6.094, 3.948, 9.427], [8.904, 10.156, 6.118], [3.611, 9.394, 7.895], [0.962, 7.053, 6.13], [9.961, 0.926, 16.284], [1.382, 9.127, 12.045], [10.03, 8.234, 10.265], [0.95, 10.378, 9.79], [7.6, 7.298, 9.993], [8.001, 10.417, 11.244], [5.543, 1.236, 10.627], [8.875, 8.168, 7.843], [4.966, 9.235, 8.786], [0.256, 5.11, 8.162], [2.489, 7.546, 16.227], [0.349, 5.289, 11.385], [3.306, 9.262, 6.296], [0.265, 9.512, 10.938], [5.332, 0.144, 9.463], [8.444, 2.309, 6.349], [2.859, 7.35, 24.223], [9.723, 8.866, 20.4], [2.855, 2.101, 24.226], [6.774, 3.103, 15.569], [6.357, 9.79, 24.282], [4.904, 1.247, 18.494], [4.604, 2.14, 22.272], [2.704, 8.344, 20.334], [9.858, 5.979, 22.751], [4.607, 3.394, 23.856], [1.108, 8.642, 23.853], [9.847, 5.089, 18.882], [8.106, 8.643, 23.853], [1.401, 5.608, 14.891], [0.724, 7.656, 20.038], [6.407, 1.003, 20.56], [8.106, 2.143, 22.271], [1.107, 3.392, 23.854], [1.182, 2.176, 20.149], [2.858, 9.791, 24.285], [5.204, 4.867, 14.333], [1.109, 4.864, 22.465], [1.103, 2.142, 22.27], [2.858, 4.542, 24.283], [9.856, 7.347, 24.224], [8.104, 7.392, 22.269], [6.453, 6.313, 20.678], [2.58, 9.992, 19.01], [6.355, 7.349, 24.223], [9.857, 4.538, 24.277], [8.161, 1.18, 18.474], [2.86, 0.729, 22.756], [9.839, 10.204, 17.893], [6.357, 2.1, 24.226], [6.357, 5.979, 22.752], [7.012, 6.695, 18.246], [10.15, 3.446, 19.994], [8.163, 7.714, 20.004], [4.741, 2.385, 20.199], [8.107, 10.116, 22.466], [6.357, 0.729, 22.756], [9.858, 9.787, 24.277], [6.358, 4.541, 24.28], [8.26, 2.346, 20.15], [4.605, 7.39, 22.266], [3.012, 7.387, 13.475], [6.461, 8.868, 20.269], [2.928, 0.885, 20.546], [6.134, 9.592, 16.773], [4.607, 4.864, 22.466], [4.607, 8.641, 23.853], [4.494, 9.168, 18.718], [2.224, 2.792, 18.247], [8.108, 3.394, 23.854], [6.4, 10.303, 18.793], [6.257, 5.018, 19.142], [4.607, 10.114, 22.467], [3.384, 4.699, 16.767], [2.928, 4.717, 18.769], [4.721, 7.801, 20.198], [9.859, 0.729, 22.754], [1.111, 10.115, 22.467], [2.858, 5.978, 22.753], [8.107, 4.865, 22.464], [2.953, 3.584, 20.476], [0.456, 8.036, 14.105], [6.416, 3.53, 20.524], [8.057, 4.068, 18.624], [4.33, 6.11, 19.265], [9.858, 2.097, 24.226], [1.106, 7.39, 22.269], [9.666, 6.219, 20.677], [2.823, 2.603, 14.999], [9.804, 1.158, 20.738], [10.692, 10.33, 14.365], [3.499, 5.9, 15.016], [0.867, 0.706, 18.846], [8.088, 9.138, 18.348], [4.964, 9.348, 13.743], [9.685, 8.869, 16.254], [4.061, 9.232, 15.834], [4.336, 0.791, 11.604], [4.632, 0.857, 15.442], [8.768, 6.393, 15.8], [7.417, 7.856, 16.404], [2.389, 10.15, 14.542], [8.881, 2.998, 16.396], [10.441, 4.704, 17.081], [3.544, 1.221, 13.465], [5.092, 7.338, 15.851], [5.194, 2.492, 13.422], [1.37, 5.83, 19.249], [3.743, 2.243, 16.806], [7.328, 3.904, 13.017], [9.668, 7.05, 18.406], [1.034, 8.824, 18.358], [2.909, 10.638, 17.131], [10.796, 6.854, 16.142]]}, "run_times": ["melt and quench of 2 cells with the learned potential PET-MAD, 64 runs (170 atoms): 2,748 to 5,863 s each on 4 vCPUs (AMD EPYC, Intel Xeon).", "r²SCAN relaxation in VASP, 128 runs (170 atoms): 1,240 to 6,112 s each on 16 vCPUs (AMD EPYC, Intel Xeon).", "HSE06 single point in VASP, 4 runs (170 atoms): 1,778 to 3,280 s each on 16 vCPUs (AMD EPYC)."]}